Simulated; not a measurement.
{"formula": "RhPtZn4Si2", "space_group": "P-6m2", "property": "relaxed structure and formation energy", "method": {"name": "r²SCAN", "program": "dft", "known_error": "On alloys and other crystals with few anions or none in our tests, it missed measured formation enthalpies by 0.05 eV per atom and volumes by 1.5% on average. Its competing phases and elements may have used any of our builds. Put on one zero, their energies agreed within 0.13 meV per atom in nine of ten, but about one magnetic run in fifty ended in another state."}, "notes": ["A learned potential took the relaxation's first steps, and DFT finished it. No distortion of lower symmetry was looked for, except any that an order of spins or orbitals brings, so the crystal may be unstable against one.", "The values with spin–orbit coupling rest on a further run, with no atom moved. All the others leave it out.", "The hull is built from a list of measured and predicted phases of these elements, in the same method. Most of those were relaxed by a learned potential and then loosely by DFT, which in a few left the potential's cell as it was.", "In our tests the cohesive energies of 22 transition metals missed by 0.4 eV per atom on average, and a compound carries its elements' errors in proportion.", "The states at the Fermi level are averaged over about 0.1 eV.", "A label such as Zn1 counts that element's sites, in the structure's order.", "The formation energy is relative to fcc Rh, fcc Pt, hcp Zn and diamond Si.", "Our list of phases has no other structure of this formula, so none was compared."], "structure": {"cell": {"a": 4.096, "c": 8.108}, "sites": [["Rh", "1a", 0, 0, 0], ["Pt", "1d", "1/3", "2/3", 0.5], ["Zn", "2g", 0, 0, 0.3213], ["Zn", "2h", "1/3", "2/3", 0.1668], ["Si", "1e", "2/3", "1/3", 0], ["Si", "1f", "2/3", "1/3", 0.5]], "relaxed_in": "r²SCAN", "before_relaxation": {"source": "a calculated one from the Open Quantum Materials Database", "space_group": "P-6m2", "cell": {"a": 4.126, "c": 8.197}, "sites": [["Rh", "1a", 0, 0, 0], ["Pt", "1d", "1/3", "2/3", 0.5], ["Zn", "2g", 0, 0, 0.3212], ["Zn", "2h", "1/3", "2/3", 0.1682], ["Si", "1e", "2/3", "1/3", 0], ["Si", "1f", "2/3", "1/3", 0.5]]}}, "values": {"formation_energy_eV_per_atom": -0.419, "energy_above_hull_meV_per_atom": 32, "cohesive_energy_eV_per_atom": 3.71, "band_gap_eV": 0.0, "states_at_fermi_level_per_eV_per_atom": 0.15, "unenhanced_sommerfeld_coefficient_mJ_per_K2_per_mol_of_atoms": 0.35, "density_g_per_cm3": 8.68, "volume_Å3_per_atom": 14.72, "magnetic_order": "none", "formation_energy_with_spin_orbit_eV_per_atom": -0.416, "band_gap_with_spin_orbit_eV": 0.0, "states_at_fermi_level_with_spin_orbit_per_eV_per_atom": 0.15, "dimensions_of_bonding": 3, "is_polar": false, "nearest_neighbours_Å": {"Pt–Si": 2.36, "Rh–Si": 2.36, "Rh–Zn": 2.6, "Zn–Zn": 2.68}, "neighbours": {"Rh": "3 Si at 2.36 Å and 8 Zn (2 at 2.60 and 6 at 2.72 Å)", "Pt": "3 Si at 2.36 Å and 8 Zn (2 at 2.70 and 6 at 2.77 Å)", "Zn1": "1 Rh at 2.60 Å, 4 Zn (3 at 2.68 and 1 at 2.90 Å), 3 Si at 2.77 Å and 3 Pt at 2.77 Å", "Zn2": "4 Zn (3 at 2.68 and 1 at 2.70 Å), 1 Pt at 2.70 Å, 3 Rh at 2.72 Å and 3 Si at 2.72 Å", "Si1": "3 Rh at 2.36 Å and 6 Zn at 2.72 Å", "Si2": "3 Pt at 2.36 Å and 6 Zn at 2.77 Å"}, "lowest_mixture_of_other_formulas": [{"formula": "Pt2Zn11", "space_group": "I-43m", "share_of_atoms": 0.591, "formation_energy_eV_per_atom": -0.306, "structure_is_by_analogy": true}, {"formula": "Rh3Si4", "space_group": "Pnma", "share_of_atoms": 0.212, "formation_energy_eV_per_atom": -0.739, "structure_is_from": "the Materials Project"}, {"formula": "RhPtSi2", "space_group": "P2_1/m", "share_of_atoms": 0.136, "formation_energy_eV_per_atom": -0.831, "structure_is_from": "our own calculations"}, {"formula": "Si", "share_of_atoms": 0.061}], "energy_above_that_mixture_meV_per_atom": 32}, "notes_on_the_results": {"notes": ["No lower state came from starting with parallel spins."]}, "run_times": {"relaxation_and_ground_state": ["The learned potential PET-MAD, first guess at the structure, which DFT may not use (8 atoms): 12 s on 4 vCPUs (Intel Xeon).", "r²SCAN single point, 5 runs (8 atoms): from 7 s (108 k-points, spin-polarised) to 16 s (864 k-points) on 4 vCPUs (AMD EPYC), summing to 56 s.", "r²SCAN relaxation (8 atoms, 405 k-points, 6 steps): 12 s on 4 vCPUs (AMD EPYC).", "r²SCAN single point with band energies (8 atoms, 500 k-points, bands at 158 k-points): 27 s on 4 vCPUs (AMD EPYC).", "r²SCAN single point with density of states (8 atoms, 196 k-points, 1,568-point k-mesh for the density of states): 17 s on 4 vCPUs (AMD EPYC).", "r²SCAN+SOC single point with density of states (8 atoms, 196 k-points, 1,568-point k-mesh for the density of states): 16 s on 16 vCPUs (AMD EPYC).", "Together these used 13 vCPU-minutes."]}}